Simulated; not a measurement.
{"series": "Scattering at the faces of Ir (fcc), with a thin quenched layer of SiOCH", "what_changes": "the face", "about": "These values are gathered from the members' own records, and the series may have further members that aren't given here. A pair of members is compared in the methods that have both. The methods disagree on it if two put it in opposite orders, each by more than any stated margin, and it's otherwise too close to tell if one is within that margin. Signs are counted likewise. A percentage is null where the mean size is within the margin. Agreement between methods doesn't show that they're right.", "quantities": [{"quantity": "drift_lost", "methods_and_checks": ["Plane-wave PAW DFT in the DFT code gave the probabilities with which the face reflects each Bloch state at the Fermi level of a half-infinite crystal into each other one. Boltzmann's equation then gave what that costs a current along the face, with the crystal's own band velocities and one mean free path for all states. Nothing is fitted. Structures were relaxed in r²SCAN (with rVV10 under a sheet), in cells about 1 nm wide, but for steps and ordered layers. A learned potential first relaxed any defects and roughness, and annealed or melted any cover that was laid at random, which may have ordered. All methods share those structures. Faces and their endings were chosen by their geometry, and not by their energies. drift_lost is 0 for a face that keeps every electron's velocity along it, and 1 for a diffuse one, and it passes 1 where electrons are turned back. One minus it is the specularity that gives a thick film the same resistivity under Fuchs' boundary condition on this crystal's own Fermi surface. That isn't the one that the free-electron formula would fit, nor the share that keeps its wavevector. The added resistivity times the thickness is for one such face on a film that is much thicker than the mean free path, and doesn't depend on that path. Both are means over the current's directions in the face, unless one is named. A point defect's cross-section is the rise in drift_lost over the flat bare face's, times the area for each defect. The atoms are frozen. Left out are roughness on scales beyond the cell, any conduction by surface states or by a covering layer itself, collisions while an electron lingers at the face, and a thin film's own quantised bands. This method missed its lab check. The main method differed from 14 measured rises in resistivity of thin single-crystal films, of 6 elemental metals, by a factor of 1.8 on average (all too low), with a guessed roughness or cover and the other face diffuse. In the one magnet it was over fourfold too low. It differed from 12 measured effects of covering or roughening a face by a factor of 2.0 on average, and on differences between one metal's covers did hardly better than predicting none. Nearly all of those measurements are from one laboratory. No compound has a firm check. Earlier calculations of scattering at faces missed too. For adsorbates in eight small cells, a cutoff of 570 eV, a thicker slab and a denser self-consistent mesh each moved drift_lost by at most 1.5%, four times the summed k-points by at most 3% (but one bare face's by 7%), and a deeper and finer relaxation by at most 6%. Cells 1.5 times as wide moved it by at most 3% for four rough faces and by +13% for an oxidised one, and raised four lone adsorbates' cross-sections by 0 to 23%. A smearing of 0.2 eV can itself change a face's reflections. Quantum wave packets, in tight-binding models fitted to DFT, were run on wide unrelaxed films 4 to 10 nm thick, with a lifetime of 15 fs. Their rise over the bulk's resistivity was the following multiple of this model's for the same finite film: 1.07 to 1.4 for rough Cu(111) and Cu(100), 1.4 to 1.6 for rough Rh(111), 1.6 to 2.4 for rough Mo(100), 0.8 to 0.9 for flat Cu(111), 1.2 to 1.3 for flat Rh(111), and 1.6 to 1.9 for flat Mo(100). On flat Cu(100) they gave a rise of 2 to 4%, where this model gives under 0.5%."], "members": [{"member": "Ir(111)", "r²SCAN": 0.8, "PBEsol": 0.802, "LAK": 0.807, "PBEsol+SOC": 0.8}, {"member": "Ir(100)", "r²SCAN": 0.614, "PBEsol": 0.613, "LAK": 0.617, "PBEsol+SOC": 0.64}], "agreement": {"margin": 0.02, "all methods": {"on_each_member's_sign": {"agree": 2, "disagree": 0}, "on_each_pair's_order": {"agree": 1, "disagree": 0}}, "PBEsol against r²SCAN": {"on_each_member's_sign": {"agree": 2, "disagree": 0}, "on_each_pair's_order": {"agree": 1, "disagree": 0}, "mean_difference": 0.0005, "mean_absolute_difference_as_percent_of_the_mean_size": 0.2, "mean_absolute_difference_in_changes_between_members_as_percent_of_their_mean_size": 1.6}, "LAK against r²SCAN": {"on_each_member's_sign": {"agree": 2, "disagree": 0}, "on_each_pair's_order": {"agree": 1, "disagree": 0}, "mean_difference": 0.005, "mean_absolute_difference_as_percent_of_the_mean_size": 0.7, "mean_absolute_difference_in_changes_between_members_as_percent_of_their_mean_size": 2.2}, "PBEsol+SOC against r²SCAN": {"on_each_member's_sign": {"agree": 2, "disagree": 0}, "on_each_pair's_order": {"agree": 1, "disagree": 0}, "mean_difference": 0.013, "mean_absolute_difference_as_percent_of_the_mean_size": 1.8, "mean_absolute_difference_in_changes_between_members_as_percent_of_their_mean_size": 14.0}}}, {"quantity": "one face's added resistivity times the film's thickness, in µΩ cm nm", "methods_and_checks": ["Plane-wave PAW DFT in the DFT code gave the probabilities with which the face reflects each Bloch state at the Fermi level of a half-infinite crystal into each other one. Boltzmann's equation then gave what that costs a current along the face, with the crystal's own band velocities and one mean free path for all states. Nothing is fitted. Structures were relaxed in r²SCAN (with rVV10 under a sheet), in cells about 1 nm wide, but for steps and ordered layers. A learned potential first relaxed any defects and roughness, and annealed or melted any cover that was laid at random, which may have ordered. All methods share those structures. Faces and their endings were chosen by their geometry, and not by their energies. drift_lost is 0 for a face that keeps every electron's velocity along it, and 1 for a diffuse one, and it passes 1 where electrons are turned back. One minus it is the specularity that gives a thick film the same resistivity under Fuchs' boundary condition on this crystal's own Fermi surface. That isn't the one that the free-electron formula would fit, nor the share that keeps its wavevector. The added resistivity times the thickness is for one such face on a film that is much thicker than the mean free path, and doesn't depend on that path. Both are means over the current's directions in the face, unless one is named. A point defect's cross-section is the rise in drift_lost over the flat bare face's, times the area for each defect. The atoms are frozen. Left out are roughness on scales beyond the cell, any conduction by surface states or by a covering layer itself, collisions while an electron lingers at the face, and a thin film's own quantised bands. This method missed its lab check. The main method differed from 14 measured rises in resistivity of thin single-crystal films, of 6 elemental metals, by a factor of 1.8 on average (all too low), with a guessed roughness or cover and the other face diffuse. In the one magnet it was over fourfold too low. It differed from 12 measured effects of covering or roughening a face by a factor of 2.0 on average, and on differences between one metal's covers did hardly better than predicting none. Nearly all of those measurements are from one laboratory. No compound has a firm check. Earlier calculations of scattering at faces missed too. For adsorbates in eight small cells, a cutoff of 570 eV, a thicker slab and a denser self-consistent mesh each moved drift_lost by at most 1.5%, four times the summed k-points by at most 3% (but one bare face's by 7%), and a deeper and finer relaxation by at most 6%. Cells 1.5 times as wide moved it by at most 3% for four rough faces and by +13% for an oxidised one, and raised four lone adsorbates' cross-sections by 0 to 23%. A smearing of 0.2 eV can itself change a face's reflections. Quantum wave packets, in tight-binding models fitted to DFT, were run on wide unrelaxed films 4 to 10 nm thick, with a lifetime of 15 fs. Their rise over the bulk's resistivity was the following multiple of this model's for the same finite film: 1.07 to 1.4 for rough Cu(111) and Cu(100), 1.4 to 1.6 for rough Rh(111), 1.6 to 2.4 for rough Mo(100), 0.8 to 0.9 for flat Cu(111), 1.2 to 1.3 for flat Rh(111), and 1.6 to 1.9 for flat Mo(100). On flat Cu(100) they gave a rise of 2 to 4%, where this model gives under 0.5%."], "members": [{"member": "Ir(111)", "r²SCAN": 4.69, "PBEsol": 4.71, "LAK": 4.77, "PBEsol+SOC": 4.99}, {"member": "Ir(100)", "r²SCAN": 4.55, "PBEsol": 4.5, "LAK": 4.63, "PBEsol+SOC": 4.92}], "agreement": {"margin": 0.3, "all methods": {"on_each_member's_sign": {"agree": 2, "disagree": 0}, "on_each_pair's_order": {"agree": 0, "disagree": 0, "too_close_to_tell": 1}}, "PBEsol against r²SCAN": {"on_each_member's_sign": {"agree": 2, "disagree": 0}, "on_each_pair's_order": {"agree": 0, "disagree": 0, "too_close_to_tell": 1}, "mean_difference": -0.015, "mean_absolute_difference_as_percent_of_the_mean_size": 0.8, "mean_absolute_difference_in_changes_between_members_as_percent_of_their_mean_size": null}, "LAK against r²SCAN": {"on_each_member's_sign": {"agree": 2, "disagree": 0}, "on_each_pair's_order": {"agree": 0, "disagree": 0, "too_close_to_tell": 1}, "mean_difference": 0.08, "mean_absolute_difference_as_percent_of_the_mean_size": 1.7, "mean_absolute_difference_in_changes_between_members_as_percent_of_their_mean_size": null}, "PBEsol+SOC against r²SCAN": {"on_each_member's_sign": {"agree": 2, "disagree": 0}, "on_each_pair's_order": {"agree": 0, "disagree": 0, "too_close_to_tell": 1}, "mean_difference": 0.335, "mean_absolute_difference_as_percent_of_the_mean_size": 7.3, "mean_absolute_difference_in_changes_between_members_as_percent_of_their_mean_size": null}}}]}